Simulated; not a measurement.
{"formula": "BaSrCoF6", "space_group": "P-31c", "property": "infrared spectrum", "method": {"name": "PBEsol+U (U = 3.32 eV on Co), from the harmonic vibrations at Γ and the Born charges", "program": "dft", "known_error": "In our tests of r²SCAN on 200 measured infrared and Raman lines of 41 crystals, half of the frequencies were within 1.6% and nine in ten within 7%, soft ones worst, but no intensity was compared with a measurement; none of those tests was in PBEsol+U."}, "notes": ["By symmetry, the optical modes are 3A1g + 8Eg, seen in Raman spectra alone; 5A2u + 9Eu, seen in infrared spectra alone; and 4A1u + 5A2g, seen in neither.", "The lines are at their harmonic, transverse frequencies. Stability away from Γ wasn't calculated. Only some are described one by one, mostly the strongest. Intensities are areas, averaged over directions and for a mole of the formula as it's written. A relative one has the largest as 100, and is null where symmetry forbids the line. Brackets give the direction of the field that is absorbed. Only the main shares of the kinetic energy are given. A line with no motion named may still stretch bonds.", "The remaining notes are on the crystal's structure and ground state.", "In our tests on five chlorides and bromides, the gap in r²SCAN with a U was up to 1.5 eV too narrow. We have tested no fluoride, whose gap may be several eV too narrow.", "r²SCAN+U can choose the wrong magnetic order, or give one to a crystal that really has none."], "caution": "Some of these results are doubtful; see the notes after them.", "structure": {"cell": {"a": 5.928, "c": 10.647}, "sites": [["Ba", "2b", 0, 0, 0], ["Sr", "2c", "1/3", "2/3", 0.25], ["Co", "2d", "2/3", "1/3", 0.25], ["F", "12i", 0.0438, 0.3783, 0.6428]], "relaxed_in": "r²SCAN+U (U = 2.3 eV on Co)", "starting_structure": "a calculated one from the Alexandria database"}, "values": {"infrared_active_lines": 14, "strongest_line_cm-1": 292, "its_intensity_km_per_mol": 758, "total_intensity_km_per_mol": 2030, "highest_polar_longitudinal_frequency_cm-1": 426, "lines": [{"frequency_cm-1": 2, "symmetry": "A2u (∥ c)", "relative_intensity": 8, "raman_active": false, "kinetic_energy": "F 66%"}, {"frequency_cm-1": 113, "symmetry": "Eu (⊥ c)", "relative_intensity": 14, "raman_active": false, "kinetic_energy": "Ba 62%, F 19%"}, {"frequency_cm-1": 156, "symmetry": "Eu (⊥ c)", "relative_intensity": 16, "raman_active": false, "kinetic_energy": "F 72%, Sr 25%", "motion": "bends CoF₆ groups"}, {"frequency_cm-1": 207, "symmetry": "Eu (⊥ c)", "relative_intensity": 5, "raman_active": false, "kinetic_energy": "Co 40%, F 36%, Sr 20%"}, {"frequency_cm-1": 269, "symmetry": "Eu (⊥ c)", "relative_intensity": 8, "raman_active": false, "kinetic_energy": "F 99%", "motion": "bends CoF₆ groups"}, {"frequency_cm-1": 274, "symmetry": "A2u (∥ c)", "relative_intensity": 29, "raman_active": false, "kinetic_energy": "F 80%, Sr 15%"}, {"frequency_cm-1": 292, "symmetry": "Eu (⊥ c)", "relative_intensity": 100, "raman_active": false, "kinetic_energy": "F 75%", "motion": "bends CoF₆ groups"}, {"frequency_cm-1": 310, "symmetry": "A2u (∥ c)", "relative_intensity": 41, "raman_active": false, "kinetic_energy": "F 75%, Co 25%", "motion": "stretches Co–F antisymmetrically"}, {"frequency_cm-1": 335, "symmetry": "Eu (⊥ c)", "relative_intensity": 38, "raman_active": false, "kinetic_energy": "F 75%, Co 24%", "motion": "stretches Co–F antisymmetrically"}, {"frequency_cm-1": 414, "symmetry": "A1g", "relative_intensity": null, "raman_active": true, "kinetic_energy": "F 100%", "motion": "stretches Co–F symmetrically"}], "all_absorbing_lines_cm-1": [2, 72, 87, 108, 113, 156, 184, 207, 242, 269, 274, 292, 310, 335], "their_relative_intensities": [8, 2, 1, 2, 14, 16, 3, 5, 1, 8, 29, 100, 41, 38]}, "ground_state": {"method": "r²SCAN+U", "program": "dft", "energy_above_hull_meV_per_atom": 108, "magnetic_order": "ferromagnetic", "kind_of_order_is_decided_in_this_method": false}, "notes_on_the_results": {"notes": ["Perturbation theory here doesn't take r²SCAN+U with spin, so the crystal was relaxed again in PBEsol+U, with a U of 3.32 eV on Co. These results are for that crystal, and the structure that is given is the one from which it began. The new cell is 1.6% smaller, and its gap on the k-mesh is 3.46 eV.", "The Born charges, as means over directions and each element's atoms, are 2.66 for Ba, 2.40 for Sr, 2.10 for Co and −1.19 for F.", "The polar mode at 2 cm⁻¹ is so soft that a small error in the forces would move it far.", "The lowest vibration at Γ, at 2 cm⁻¹, is too near zero to tell whether the crystal would distort.", "The remaining notes are on the crystal's structure and ground state.", "The magnetic order is undecided, since the lowest states are too close to rank with confidence."]}, "run_times": {"this_property": ["PBEsol+U single point, 5 runs (18 atoms, spin-polarised): from 7 s (32 k-points, light settings) to 31 s (150 k-points) on 4 vCPUs (AMD EPYC), summing to 73 s.", "PBEsol+U search for the lowest filling of the orbitals, 2 runs (18 atoms, 12 k-points, spin-polarised, light settings): 5 to 41 s each on 4 vCPUs (AMD EPYC).", "PBEsol+U relaxation (18 atoms, 48 k-points, spin-polarised, 7 steps): 43 s on 16 vCPUs (Intel Xeon).", "PBEsol+U single point with band energies, 2 runs (18 atoms, 150 k-points, spin-polarised): 14 s (bands at 38 k-points) and 22 s (bands at 21 k-points) on 16 vCPUs.", "PBEsol+U DFPT Γ-point phonons, permittivity and Born charges with their ground state (18 atoms, 48 k-points, spin-polarised): 11 min on 16 vCPUs (Intel Xeon).", "Together these used 3.4 vCPU-hours."]}}